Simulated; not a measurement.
{"material": "amorphous Si₅₂Al₃₇B₁₁ oxynitride with 52% N", "family": "silicate glasses and oxynitrides", "design": {"base": "Si", "second": "B", "second_percent": 11, "third": "Al", "third_percent": 37, "fourth": null, "fourth_percent": 0, "nitrogen": 52}, "nominal_atomic_percent": {"Al": 15.44, "B": 4.59, "N": 30.3, "O": 27.97, "Si": 21.7}, "method": "One cell of this glass, which learned potentials quenched from the melt and DFT then relaxed. One cell's values scatter about the glass's. Springs kept the hot anions from pairing. So fast a quench leaves more disorder than a real glass has, and the composition may really crystallise or unmix. VASP then calculated the cells in r²SCAN+rVV10 at one k-point, without spin. A cell counts as relaxed if no force is over 0.15 eV/Å. A learned potential proposes how the ions follow a strain or a field, and directions in which it slides are pinned. That can leave one cell's modulus a fifth too high. The moduli are Voigt's averages, an upper bound. Neighbours are counted within 1.32 times the cation's usual distance to its three nearest anions, and their means are over the cations. The mean bond length averages each kind of bond's median. The formation energy is from the elements' crystals and molecules, whose runs had their own cutoff and k-meshes, with no correction. The electrons' responses are plain r²SCAN's. The spectrum is of independent electrons on a finer mesh, with the empty bands raised by HSE06's shift. Tauc's line is fitted where α is 30,000 to 200,000 per cm, and no gap is given where it ends well below the cells' lowest transitions. The index is at 633 nm, from ε∞ in a finite field, with that spectrum's dispersion.", "check_against_measurements": {"summary": "Against measurements on dense films and bulk glasses of oxides and oxynitrides, this method's mean error, and its root-mean-square error in a change, were: density 1% low and 5% (45 cases); Young's modulus 18% low and 21% (29 cases); index 1% high and 3% (34 cases); dielectric constant κ 3% low and 37% (76 cases); Tauc gap 13% low and 23% (31 cases, and 1 with no value). Over amorphous materials of all sorts, they were 1% high and 2% for 50 bond lengths, and 1% high and 13% for 53 coordination numbers. No formation energy or thermal conductivity was compared.", "properties": {"density": {"bar": "met", "least_change_taken_as_resolved": "12%"}, "Young's modulus": {"bar": "missed, with an error in a change of 21% (23% among films), against a bar of 11% and 64% for predicting no change", "least_change_taken_as_resolved": "26%"}, "refractive index": {"bar": "missed, with an error in a change of 4.1% among films, against a bar of 3.5% and 19% for predicting no change", "least_change_taken_as_resolved": "7%"}, "dielectric constant κ": {"bar": "missed, with an error in a change of 37% (45% among films), against a bar of 15% and 90% for predicting no change", "least_change_taken_as_resolved": "57%"}, "Tauc gap": {"bar": "missed, with an error in a change of 23%, against a bar of 9% and 39% for predicting no change", "least_change_taken_as_resolved": "26%"}, "mean bond length": {"bar": "missed, with an error in a change of 2.7% among films, against a bar of 2% and 22% for predicting no change", "least_change_taken_as_resolved": "4%"}, "mean coordination number": {"bar": "missed, with an error in a change of 13% (15% among films), against a bar of 10% and 69% for predicting no change", "least_change_taken_as_resolved": "17%"}}}, "caution": "Some of these results are doubtful; see the notes after them.", "atoms_in_the_cell": {"Al": 15, "B": 5, "N": 30, "O": 27, "Si": 21}, "density_g_per_cm3": 2.987, "youngs_modulus_gpa": 204.583, "mean_coordination": 4.024, "mean_bond_length_angstrom": 1.739, "formation_energy_ev_per_atom": -2.002, "static_dielectric_constant": 7.887, "refractive_index": 1.847, "tauc_gap_ev": 5.382, "bulk_modulus_gpa": 137.501, "shear_modulus_gpa": 81.701, "electronic_dielectric_constant": 3.34, "hse06_gap_between_levels_at_gamma_ev": 4.404, "failures": [], "structure_from_the_learned_potential": {"cubic_cell_side_angstrom": 10.187, "positions_angstrom": {"Al": [[5.081, 4.735, 6.735], [9.993, 2.654, 9.069], [2.841, 3.832, 9.98], [5.906, 4.727, 3.711], [2.091, 7.478, 8.528], [6.994, 1.916, 2.912], [5.643, 7.489, 5.105], [2.143, 3.807, 2.408], [0.559, 8.805, 0.963], [1.482, 1.297, 1.278], [7.219, 9.225, 6.5], [8.544, 5.352, 9.655], [2.011, 1.331, 8.433], [6.977, 2.737, 0.211], [5.169, 7.742, 8.576]], "B": [[9.414, 2.829, 1.764], [1.853, 9.364, 7.031], [8.463, 6.681, 5.72], [0.596, 5.573, 5.017], [5.8, 0.118, 9.673]], "N": [[1.67, 3.258, 8.519], [0.976, 8.821, 4.201], [9.673, 6.639, 4.951], [3.752, 7.995, 1.773], [4.682, 0.18, 0.363], [2.442, 5.291, 1.163], [8.743, 8.882, 3.648], [5.656, 2.988, 6.897], [7.022, 4.456, 9.991], [5.375, 8.647, 6.662], [2.009, 6.22, 4.681], [0.623, 4.891, 6.395], [1.118, 9.83, 8.094], [9.146, 9.566, 10.007], [4.521, 3.802, 9.224], [3.01, 2.426, 1.308], [3.515, 8.427, 8.996], [0.3, 7.29, 2.074], [9.379, 1.476, 7.729], [3.697, 8.52, 4.64], [0.085, 0.314, 2.117], [8.707, 3.292, 5.683], [6.43, 9.104, 9.212], [4.978, 5.633, 5.08], [8.804, 2.239, 0.501], [7.337, 0.839, 5.805], [4.983, 6.485, 10.169], [7.436, 0.355, 2.037], [8.53, 2.917, 2.846], [5.953, 8.523, 3.539]], "O": [[1.041, 7.428, 9.962], [0.886, 1.428, 9.846], [6.073, 2.81, 4.198], [0.206, 4.588, 3.93], [6.209, 1.507, 9.217], [8.224, 7.006, 9.26], [3.251, 4.451, 6.435], [4.159, 0.393, 2.808], [2.748, 10.174, 6.42], [4.914, 5.375, 2.431], [3.058, 3.885, 3.873], [0.619, 2.954, 1.856], [3.746, 1.392, 8.287], [5.62, 5.93, 7.898], [8.236, 5.726, 6.679], [7.409, 7.585, 5.611], [9.972, 5.122, 0.459], [2.334, 5.769, 8.404], [4.773, 0.883, 5.379], [1.872, 7.995, 6.674], [9.903, 0.989, 4.943], [9.155, 4.132, 8.406], [5.791, 2.369, 1.604], [7.53, 8.002, 1.356], [7.598, 5.083, 3.889], [8.739, 9.075, 7.347], [2.114, 9.764, 0.813]], "Si": [[4.376, 8.932, 3.078], [10.024, 10.038, 3.803], [4.964, 2.414, 8.345], [9.617, 10.044, 8.275], [8.857, 0.576, 1.102], [9.228, 4.457, 6.812], [3.287, 5.124, 4.859], [2.131, 7.891, 4.952], [5.598, 5.138, 9.444], [9.936, 7.662, 3.624], [8.86, 1.62, 6.087], [4.223, 9.654, 5.894], [4.389, 1.42, 1.526], [4.11, 6.318, 1.386], [7.779, 8.361, 9.97], [8.838, 4.026, 4.087], [0.894, 6.189, 0.933], [7.345, 8.939, 2.688], [6.006, 1.902, 5.635], [3.542, 9.042, 0.357], [1.892, 4.56, 7.437]]}}, "structure_relaxed_by_dft": {"cubic_cell_side_angstrom": 10.186, "positions_angstrom": {"Al": [[5.079, 4.732, 6.742], [9.981, 2.645, 9.066], [2.827, 3.859, 9.964], [5.907, 4.731, 3.709], [2.111, 7.443, 8.53], [6.985, 1.92, 2.905], [5.63, 7.492, 5.097], [2.128, 3.805, 2.413], [0.555, 8.815, 0.949], [1.484, 1.304, 1.273], [7.234, 9.219, 6.447], [8.545, 5.349, 9.654], [2.008, 1.327, 8.438], [6.971, 2.736, 0.199], [5.182, 7.739, 8.579]], "B": [[9.412, 2.841, 1.758], [1.847, 9.362, 7.04], [8.463, 6.679, 5.707], [0.598, 5.572, 5.016], [5.794, 0.108, 9.686]], "N": [[1.662, 3.244, 8.513], [0.984, 8.825, 4.216], [9.675, 6.636, 4.946], [3.745, 7.994, 1.78], [4.676, 0.181, 0.37], [2.436, 5.297, 1.171], [8.752, 8.895, 3.653], [5.659, 2.986, 6.896], [7.021, 4.459, 9.984], [5.397, 8.654, 6.665], [2.013, 6.224, 4.682], [0.62, 4.894, 6.397], [1.103, 9.85, 8.08], [9.146, 9.563, 10.005], [4.512, 3.806, 9.215], [3.008, 2.434, 1.303], [3.523, 8.424, 8.992], [0.306, 7.305, 2.073], [9.345, 1.477, 7.733], [3.711, 8.505, 4.649], [0.089, 0.312, 2.116], [8.703, 3.297, 5.683], [6.434, 9.099, 9.24], [4.972, 5.636, 5.082], [8.8, 2.248, 0.492], [7.34, 0.839, 5.773], [4.97, 6.477, 10.174], [7.433, 0.359, 2.033], [8.53, 2.912, 2.843], [5.954, 8.53, 3.535]], "O": [[1.044, 7.431, 9.954], [0.875, 1.425, 9.845], [6.067, 2.816, 4.193], [0.209, 4.582, 3.926], [6.203, 1.508, 9.219], [8.237, 7.003, 9.267], [3.25, 4.455, 6.435], [4.156, 0.394, 2.81], [2.75, 10.157, 6.416], [4.903, 5.366, 2.434], [3.044, 3.872, 3.881], [0.622, 2.949, 1.851], [3.744, 1.382, 8.287], [5.617, 5.937, 7.899], [8.239, 5.733, 6.682], [7.407, 7.576, 5.58], [9.973, 5.123, 0.461], [2.344, 5.734, 8.43], [4.772, 0.885, 5.381], [1.882, 7.978, 6.698], [9.915, 1.0, 4.949], [9.165, 4.133, 8.412], [5.784, 2.371, 1.596], [7.552, 7.996, 1.372], [7.598, 5.084, 3.883], [8.73, 9.068, 7.331], [2.111, 9.765, 0.803]], "Si": [[4.374, 8.933, 3.081], [10.037, 10.044, 3.809], [4.96, 2.412, 8.344], [9.601, 10.042, 8.265], [8.857, 0.583, 1.103], [9.224, 4.457, 6.818], [3.286, 5.121, 4.854], [2.135, 7.89, 4.967], [5.594, 5.137, 9.448], [9.941, 7.666, 3.629], [8.855, 1.624, 6.086], [4.231, 9.653, 5.906], [4.378, 1.423, 1.525], [4.099, 6.316, 1.392], [7.78, 8.357, 9.979], [8.836, 4.022, 4.081], [0.892, 6.197, 0.94], [7.352, 8.946, 2.693], [6.007, 1.904, 5.631], [3.542, 9.039, 0.356], [1.884, 4.546, 7.433]]}}, "notes_on_the_results": {"known_limit": "Over the 6 cells of amorphous Si₅₂Al₃₇B₁₁ oxynitride with 52% N, 2 of the 27 B atoms have only two neighbours. The learned potential's fast quench often leaves such atoms, so boron's coordination here, and the properties that depend on it, needn't be a real glass's."}, "run_times": ["melt and quench on the learned potential PET-MAD-S 1.6 (with VASP's single points, to correct its pressure), 6 runs (96 to 103 atoms): 4,778 to 7,759 s each on 4 vCPUs (AMD EPYC).", "r²SCAN+rVV10 relaxation in VASP, 6 runs (96 to 103 atoms): 188 to 385 s each on 16 vCPUs (AMD EPYC).", "r²SCAN response to a field in VASP, 4 runs (96 to 103 atoms): 545 to 1,061 s each on 16 vCPUs (AMD EPYC, Intel Xeon).", "r²SCAN+rVV10 force constants in VASP, 4 runs (96 to 103 atoms): 303 to 514 s each on 16 vCPUs (AMD EPYC).", "r²SCAN+rVV10 elastic constants in VASP, 6 runs (96 to 103 atoms): 503 to 892 s each on 16 vCPUs (AMD EPYC, Intel Xeon).", "HSE06 levels in VASP, 4 runs (96 to 103 atoms): 92 to 138 s each on 16 vCPUs (AMD EPYC).", "r²SCAN optical spectrum in VASP, 4 runs (96 to 103 atoms): 330 to 595 s each on 16 vCPUs (AMD EPYC)."]}